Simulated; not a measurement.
{"formula": "NaUO3Cl", "space_group": "P2_1/m", "property": "band gap", "method": {"name": "HSE06, without phonons or spin–orbit coupling, but for the values that name the coupling", "program": "dft", "known_error": ""}, "notes": ["HSE06's band edges were sought on its k-mesh, at points where the ground state's bands lie at or near their edges, and where its own levels pointed to a narrower gap. So a place that symmetry doesn't fix is usually taken from those bands, and is only rough.", "The change that spin–orbit coupling makes to the gap is from HSE06 made self-consistent with it.", "Coordinates of k are in the reciprocal axes of the conventional cell."], "structure": {"cell": {"a": 6.15, "b": 4.009, "c": 8.674, "beta": 94.12}, "sites": [["Na", "2e", 0.118, 0.25, 0.1841], ["U", "2e", 0.3981, 0.25, 0.8262], ["O", "2e", 0.1237, 0.25, 0.8974], ["O", "2e", 0.5156, 0.25, 0.0859], ["O", "2e", 0.6678, 0.25, 0.7525], ["Cl", "2e", 0.7736, 0.25, 0.3866]], "relaxed_in": "r²SCAN+rVV10", "starting_structure": "a calculated one, made by putting other elements into a structure from the Materials Project or the Crystallography Open Database and relaxing it with the learned potential PET-OMat"}, "values": {"band_gap_eV": 3.78, "gap_type": "indirect", "valence_top_at": "zone-boundary point k = (0.5, 0, −0.5)", "conduction_bottom_at": "near k = (0.3, 0.18, −0.37)", "least_direct_gap_eV": 3.88, "least_direct_gap_at": "zone-boundary point k = (0.5, 0, −0.5)", "band_gap_with_spin_orbit_eV": 3.38, "least_direct_gap_with_spin_orbit_eV": 3.43}, "ground_state": {"method": "r²SCAN+rVV10", "program": "dft", "energy_above_hull_meV_per_atom": 22, "band_gap_eV": 2.25, "band_gap_with_spin_orbit_eV": 1.79, "magnetic_order": "none"}, "notes_on_the_results": {"notes": ["A uranyl group also absorbs light from about 2.5 eV (Skrodzki et al., 2018, Sci. Rep. 8, 11629), by an excitation within the group, which a band gap leaves out."]}, "run_times": {"this_property": ["HSE06 single point with band energies, 2 runs (12 atoms): 21 s (18 k-points, bands at 3 k-points) and 3.5 min (48 k-points, bands at 7 k-points) on 16 vCPUs.", "HSE06+SOC single point with band energies (12 atoms, 18 k-points, bands at 3 k-points): 3.4 min on 16 vCPUs (Intel Xeon).", "Together these used 2.0 vCPU-hours."]}}